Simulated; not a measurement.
{"formula": "CsRbHfSe3", "space_group": "C2/c", "property": "refractive index and optical absorption", "method": {"name": "r²SCAN+rVV10 by independent particles, moved to HSE06's gap, without excitons, local fields, phonons or spin–orbit coupling", "program": "dft", "known_error": "In our tests on 54 crystals with direct gaps over 1.2 eV, it missed the refractive index measured below the gap by 3% on average, while Abbe numbers were about a quarter too high, and absorption near the edge was often only half the measured."}, "notes": ["The onsets share the error of HSE06's gap. In our tests on 150 semiconductors to which it gave 1 to 4 eV, HSE06 missed the measured gap by 0.3 eV on average, and was up to about 1 eV too narrow in ionic ones.", "Coordinates of k are in the reciprocal axes of the conventional cell.", "The remaining notes are on the crystal's structure and ground state.", "The gap in r²SCAN+rVV10 is typically 20 to 30% too narrow, by our tests."], "structure": {"cell": {"a": 7.708, "b": 16.079, "c": 7.102, "beta": 106.35}, "sites": [["Cs", "4e", 0, 0.2508, 0.25], ["Rb", "4e", 0, 0.599, 0.25], ["Hf", "4e", 0, 0.9559, 0.25], ["Se", "4e", 0, 0.8006, 0.25], ["Se", "8f", 0.2187, 0.0456, 0.5121]], "relaxed_in": "r²SCAN+rVV10", "starting_structure": "a calculated one from the Alexandria database"}, "values": {"refractive_index_at_long_wavelengths": 2.18, "electronic_permittivity": 4.73, "refractive_index_at_589_nm": 2.34, "refractive_index_at_589_nm_by_polarisation": {"nearly perpendicular to the bc plane": 2.16, "along b": 2.37, "at 9° from c": 2.47}, "birefringence_at_long_wavelengths": 0.204, "birefringence_at_589_nm": 0.311, "abbe_number": 7.7, "onset_of_direct_absorption_at_1_per_μm_eV": 2.8, "onset_above_band_gap_eV": 0.21, "onset_of_direct_absorption_at_10_per_μm_eV": 3.29, "direct_absorption_at_589_nm_per_μm": 0, "efficiency_of_an_ideal_solar_cell_0.5_μm_thick_by_direct_absorption_percent": 6.4}, "ground_state": {"method": "r²SCAN+rVV10", "program": "dft", "energy_above_hull_meV_per_atom": 36, "magnetic_order": "none"}, "notes_on_the_results": {"notes": ["Every transition is moved up by 0.54 eV, which makes the least direct gap 2.80 eV, as in HSE06. The band gap in HSE06 is 2.59 eV, and without phonons nothing is absorbed between the two.", "The transition across r²SCAN+rVV10's least direct gap, at the zone-boundary point k = (0, 1, 0), is weak: its Kane energy 2|p|²/m is 0.44 eV, as a mean over polarisations. The first transition at that point whose mean Kane energy is 1 eV or more lies 1.97 eV higher.", "Some polarisation reaches 1 per μm at 2.80 eV, and at 3.03 eV all of them do, a spread of 0.23 eV. The first polarisation lies nearly perpendicular to the ab plane and the last at 8° from a, 74° apart.", "Up to 10 eV, the mean ε₂, smoothed by 0.1 eV, has peaks of 4.2 at 3.5 eV, 4.7 at 4.8 eV and 5.3 at 7.3 eV.", "Sunlight (AM1.5G) offers 5.2 mA/cm² above the band gap of 2.59 eV, of which a film 500 nm thick on a mirror, with no reflection at its front, absorbs 3.0 by direct transitions. With only the radiative loss of a perfect absorber with that gap, a film's efficiency would be 6.4%."]}, "run_times": {"this_property": ["HSE06 single point with band energies (12 atoms, 24 k-points, bands at 3 k-points): 31 s on 16 vCPUs (Intel Xeon).", "r²SCAN+rVV10 single point with independent-particle optics (12 atoms, 40 k-points, 174 bands, k·p interpolation between the k-points): 2.8 min on 4 vCPUs (Intel Xeon).", "r²SCAN+rVV10 single point with independent-particle optics (12 atoms, 40 k-points, 1 k-point for the optics, 35 empty bands): 83 s on 4 vCPUs (Intel Xeon).", "Together these used 25 vCPU-minutes."]}}